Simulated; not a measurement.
{"formula": "Ag2Rh3O8", "space_group": "C2/m", "property": "plasma frequency and Fermi velocity", "method": {"name": "r²SCAN", "program": "The DFT code and BoltzTraP2 26.3.1", "known_error": "In our tests on 28 metals, its plasma frequencies missed the measured ones by 13% in the median and were mostly too high, most of all in the magnets Fe and FeSn, at 1.7 and 2.6 times the measured."}, "notes": ["BoltzTraP2 interpolated the bands from 376 irreducible k-points. The sums over the Fermi surface are at 300 K, without spin–orbit coupling. The plasma frequency is Drude's, unscreened. All electrons are taken to have one mean free path λ, which isn't calculated. Correlations that make electrons heavier are left out.", "These are the figures of the magnetic order that is given, and can change much with that order.", "The remaining notes are on the crystal's structure and ground state.", "Without a U, r²SCAN can turn an insulating oxide or halide with moments into a metal.", "r²SCAN can give a metal moments that are too large, or that the real one lacks, and can choose the wrong order."], "caution": "The crystal's structure or ground state is in some doubt; see the notes after the results.", "values": {"plasma_frequency_eV": 1.18, "rms_fermi_velocity_1e5_m_per_s": 1.12, "resistivity_times_mean_free_path_1e-16_ohm_m2": 43.5, "lowest_plasma_frequency_eV": 1.05, "highest_plasma_frequency_eV": 1.33, "resistivity_times_mean_free_path_along_best_axis_1e-16_ohm_m2": 36.7, "resistivity_times_mean_free_path_along_worst_axis_1e-16_ohm_m2": 50.3, "spin_polarisation_of_current_percent": -80}, "structure": {"cell": {"a": 11.559, "b": 6.091, "c": 5.229, "beta": 118.11}, "sites": [["Ag", "4i", 0.3018, 0, 0.797], ["Rh", "2a", 0, 0, 0], ["Rh", "4h", 0, 0.2574, 0.5], ["O", "4i", 0.0996, 0, 0.7677], ["O", "4i", 0.3912, 0, 0.2747], ["O", "8j", 0.0984, 0.2229, 0.2898]], "relaxed_in": "r²SCAN", "starting_structure": "a calculated one from the Alexandria database"}, "ground_state": {"method": "r²SCAN", "program": "dft", "energy_above_hull_meV_per_atom": 103, "magnetic_order": "ferromagnetic", "kind_of_order_is_decided_in_this_method": false}, "notes_on_the_results": {"notes": ["The plasma frequency is 1.33 eV at 8° from [10−1], 1.12 at 27° from the normal to the ab plane and 1.05 along b, with a root mean square of 1.18.", "The resistivity times λ is 36.7 × 10⁻¹⁶ Ω m² at 7° from [10−1], 46.0 at 25° from the normal to the ab plane and 50.3 along b, with a harmonic mean of 43.5.", "The mean plasma frequency is 0.37 eV for the majority spin and 1.11 eV for the minority spin, which add in squares. In these sums the two spins have 0.12 and 0.41 states per eV and atom, with root-mean-square velocities of 0.74 and 1.20 × 10⁵ m/s. With one relaxation time, the current's spin polarisation is 80%, in favour of the minority spin.", "The remaining notes are on the crystal's structure and ground state.", "Started from a learned potential's guess instead, DFT relaxes the crystal into another form, with space group C2/m and 12.40 Å³ per atom, which is 8 meV per atom lower, and which the energy above the hull doesn't count.", "In its magnetic order, a distortion shifts atoms by up to 0.02 Å, which is averaged out in the structure that is given.", "The ground state leaves out spin–orbit coupling, which is strong on Rh, and can change or remove the moments, and with them the order and any gap."]}, "run_times": {"this_property": ["r²SCAN single point with band energies, 3 runs (13 atoms, 576 k-points, spin-polarised): from 31 s (bands at 139 k-points) to 89 s (bands at 376 k-points) on 16 vCPUs, summing to 3.1 min.", "BoltzTraP2, band interpolation and Boltzmann transport, 2 runs (13 atoms, 12 bands): 5 s (139 irreducible k-points) and 5 s (376 irreducible k-points) on 4 vCPUs (AMD EPYC).", "Together these used 51 vCPU-minutes."]}}